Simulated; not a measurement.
{"formula": "Y8AuTe4Se3", "space_group": "R-3m", "property": "Bader charges", "method": {"name": "r²SCAN+rVV10, with Bader's analysis of the density", "program": "our DFT code", "known_error": "In our tests on over 100 crystals, our DFT code's and VASP's mean charges of an element differed by 0.01 e in the median, and by about 0.3 e at most, in perchlorates, where our DFT code's match a calculation with all the electrons."}, "notes": ["Sites are numbered by element in the order of the structure's list, and are given only where an element's atoms differ by 0.05 e or more.", "A Bader charge is not an oxidation state: in a salt it's usually smaller, and in an alloy it also counts how the atoms share the space.", "Our own script averages the atoms' charges, and gives any maximum of the density on a bond between two like atoms of a non-metal or metalloid to those atoms.", "Electrons between the atoms, as in an electride, count as an atom's unless the density has a maximum there.", "The values leave out spin–orbit coupling."], "structure": {"cell": {"a": 8.407, "c": 21.015}, "sites": [["Y", "6c", 0, 0, 0.259], ["Y", "18h", 0.1617, 0.8383, 0.0739], ["Au", "3a", 0, 0, 0], ["Te", "3b", 0, 0, 0.5], ["Te", "9d", 0.5, 0, 0.5], ["Se", "9e", 0.5, 0, 0]], "relaxed_in": "r²SCAN+rVV10", "starting_structure": "a calculated one from the Alexandria database"}, "values": {"mean_charges_e": {"Y": 1.7, "Au": -2.67, "Te": -1.48, "Se": -1.67}, "charges_of_unlike_sites_e": {"Te1": -1.43, "Te2": -1.5}, "mean_basin_volumes_Å3": {"Y": 16.6, "Au": 37.9, "Te": 40.1, "Se": 32.7}}, "ground_state": {"method": "r²SCAN+rVV10", "program": "our DFT code", "energy_above_hull_meV_per_atom": 19, "magnetic_order": "none"}, "run_times": {"this_property": ["Our DFT code, r²SCAN+rVV10 single point with Bader charges (16 atoms, 8×8×8 k-mesh): 69 s on 16 vCPUs (Intel Xeon)."]}}